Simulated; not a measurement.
{"formula": "Fe8Ge2B3", "space_group": "Pmmn", "property": "magnetic ground state among collinear orders", "method": {"name": "r²SCAN", "program": "dft", "known_error": "On metals of V to Ni other than oxides and halides in our tests, it told rightly whether a magnet has a net moment or is an antiferromagnet in 82 of 96, made strong magnets' net moments 14% too large on average, and gave moments to 13 of 22 that have no magnetic order. Its competing phases and elements may have used any of our builds. Put on one zero, their energies agreed within 0.13 meV per atom in nine of ten, but about one magnetic run in fifty ended in another state."}, "notes": ["The moments are spins alone, and a site's is that within a sphere whose radius is about 0.4 of its atom's shortest bond.", "A label such as Fe1 counts that element's sites, in the structure's order.", "Moments that are too large can reverse the polarisation's sign, as they do in iron.", "r²SCAN puts the magnetic metals Cr, Fe and Co too low in energy beside many of their compounds, so one that has been made can seem unstable, most of all where that element is among its competing phases.", "In our tests r²SCAN made most magnetic metals' net moments too large, a few by over half. A weak moment can be several times too large, and even a large one may not be real."], "caution": "Some of these results are doubtful; see the notes after them.", "structure": {"origin_choice": 2, "cell": {"a": 2.932, "b": 14.853, "c": 6.199}, "sites": [["Fe", "2a", 0.25, 0.25, 0.0797], ["Fe", "2b", 0.25, 0.75, 0.2892], ["Fe", "4e", 0.25, 0.0321, 0.2133], ["Fe", "4e", 0.25, 0.1106, 0.6349], ["Fe", "4e", 0.25, 0.6636, 0.6585], ["Ge", "4e", 0.25, 0.6197, 0.0387], ["B", "2a", 0.25, 0.25, 0.4706], ["B", "4e", 0.25, 0.5304, 0.5356]], "relaxed_in": "r²SCAN", "starting_structure": "a guess, made by putting other elements into another crystal's structure, and relaxing or resizing it with learned potentials"}, "values": {"magnetic_order": "ferromagnetic", "kind_of_order_is_decided_in_this_method": true, "net_moment_μB_per_formula_unit": 17.62, "magnetisation_T": 1.52, "site_moments_μB": {"Fe1": 2.65, "Fe2": 2.23, "Fe3": 2.14, "Fe4": 2.26, "Fe5": 2.29, "Ge": -0.08, "B1": -0.18, "B2": -0.07}, "spin_polarisation_at_fermi_level_percent": -39, "list_of_orders": [{"order": "parallel spins", "energy_meV_per_magnetic_atom": 0}, {"order": "spins opposed in none of the Fe4–Fe5 pairs at 2.46 Å, none of the Fe1–Fe5 pairs at 2.54 Å, none of the Fe1–Fe2 pairs at 2.72 Å and all of the Fe3–Fe4 pairs at 2.74 Å", "energy_meV_per_magnetic_atom": 12.6}, {"order": "spins opposed in none of the Fe4–Fe5 pairs at 2.46 Å, none of the Fe1–Fe5 pairs at 2.54 Å, all of the Fe1–Fe2 pairs at 2.72 Å and none of the Fe3–Fe4 pairs at 2.74 Å", "energy_meV_per_magnetic_atom": 17.4}, {"order": "spins opposed in all of the Fe4–Fe5 pairs at 2.46 Å, none of the Fe1–Fe5 pairs at 2.54 Å, none of the Fe1–Fe2 pairs at 2.72 Å and none of the Fe3–Fe4 pairs at 2.74 Å", "energy_meV_per_magnetic_atom": 123}]}, "ground_state": {"method": "r²SCAN", "program": "dft", "energy_above_hull_meV_per_atom": 35}, "notes_on_the_results": {"notes": ["By their coarse meshes of k-points, the list's energies can be several meV off.", "The polarisation is averaged over about 0.1 eV, and is negative since it favours the minority spin.", "This is the lowest state found from 53 collinear starts. The list's distances and energies, per Fe, are from rougher runs with fewer k-points, on the structure relaxed from parallel spins. With the two compared states relaxed and with the full k-points, the best other state lies 8.4 meV per Fe higher. The list leaves out further states, from +35 up."]}}